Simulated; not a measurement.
{"formula": "Cd3As2", "space_group": "I4_1/acd", "property": "an error bar on a formation energy", "method": {"name": "BEEF-vdW's ensemble, starting from the crystal as relaxed in r²SCAN+rVV10", "program": "VASP 6.6.1", "settings": {"compare": "elements"}, "run_in": "BEEF-vdW", "as_run": ["Energies in BEEF-vdW, by VASP. Each spread is one standard deviation over its ensemble of functionals, with the structures and densities held.", "The crystal was relaxed again in BEEF-vdW, and its volume grew by 8.6%."], "by_quantity": ["formation energy: BEEF-vdW, with its ensemble's spread"], "in_general": "The crystal, its elements and competing phases are relaxed in BEEF-vdW, which has an ensemble of variants (Wellendorff et al., 2012). All variants are GGAs with the same dispersion, so their spread misses shared errors. Of our 124 nonmagnetic compounds, 65% had a measured enthalpy within one spread. BEEF-vdW's formation enthalpies averaged 0.18 eV per atom too shallow for insulators, 0.12 for carbides, nitrides and borides, and about right for intermetallics. VASP gives the energies, their parts, forces and stresses, and ASE makes the ensemble's members from the parts. Our own scripts step the structures to their minima, take differences between phases, and work out the members' spread and shares."}, "notes": ["Energies in BEEF-vdW, by VASP. Each spread is one standard deviation over its ensemble of functionals, with the structures and densities held.", "It wasn't set against any competing phase."], "caution": "Some of these results are doubtful; see the notes after them.", "structure": {"origin_choice": 2, "cell": {"a": 12.651, "c": 25.489}, "sites": [["Cd", "32g", 0.1075, 0.1381, 0.3226], ["Cd", "32g", 0.1185, 0.1062, 0.0627], ["Cd", "32g", 0.1197, 0.1106, 0.6978], ["As", "16d", 0, 0.25, 0.2508], ["As", "16e", 0.2387, 0, 0.25], ["As", "32g", 0.0084, 0.0043, 0.627]], "relaxed_in": "r²SCAN+rVV10", "starting_structure": "a measured one from the Crystallography Open Database"}, "values": {"formation_energy_in_BEEF-vdW_in_eV_per_atom": "-0.091 (relaxed again to a volume 9% larger than its ground state's)", "spread_of_the_formation_energy_over_BEEF-vdW's_ensemble_in_eV_per_atom": "0.068 (relaxed again to a volume 9% larger than its ground state's)"}, "notes_on_the_results": {"notes": ["The crystal was relaxed again in BEEF-vdW, and its volume grew by 8.6%.", "Formation energy: −0.091 eV per atom, with a spread of 0.068, from hcp Cd (space group P6_3/mmc) and grey As (space group R-3m).", "In BEEF-vdW the crystal relaxed again to a volume 9% larger than its ground state's. So a difference from a value for the ground state's structure may be partly the structure's."], "on_the_method": {"uncertainty_of_the_calculation": {"formation energy": "0.07 eV per atom"}}}, "run_times": {"this_calculation": ["VASP, BEEF-vdW single point, 2 runs (80 atoms): 35 min (4 k-points, light settings) and 1.7 h (3×3×3 k-mesh) on 32 vCPUs.", "The learned potential PET-OMat, finite-difference Hessian to precondition DFT's relaxation (80 atoms): 13 s on 4 vCPUs (Intel Xeon).", "VASP, BEEF-vdW relaxation (80 atoms, 16 k-points, 6 steps): 4.1 h on 32 vCPUs (Intel Xeon).", "VASP, BEEF-vdW single point with its error ensemble (80 atoms, 3×3×3 k-mesh): 74 min on 32 vCPUs (AMD EPYC).", "VASP, BEEF-vdW single point with its error ensemble, 2 runs (2 atoms): 17 s (320 k-points) and 50 s (2,890 k-points) on 16 vCPUs (AMD EPYC).", "Together these used 243 vCPU-hours."]}}